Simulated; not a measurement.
{"formula": "Hf6CO", "space_group": "C2/m", "property": "electric field gradients and quadrupole couplings", "method": {"name": "r²SCAN", "program": "dft", "known_error": "In our tests on 74 crystals, 83 quadrupole couplings of various elements lay typically 10% from the measured ones, and within 25% four times in five, though small ones can be far off."}, "notes": ["The gradients are for atoms at rest. Vzz is the tensor's principal value of largest size. A coupling is the size of eQVzz/h, for the isotope's tabulated quadrupole moment Q (Stone, IAEA, INDC(NDS)-0833, 2021). A site's number counts its element's sites in the structure's order.", "Spin–orbit coupling is left out, which can move the gradients at and beside Hf. In our tests it moved some heavy elements' by next to nothing, and Bi's in Bi₂Se₃ by over half."], "caution": "Some of these results are doubtful; see the notes after them.", "values": {"sites": {"Hf1": {"Vzz_1e21_V_per_m2": -15.0, "asymmetry": 0.8, "isotope": "177Hf", "quadrupole_coupling_size_MHz": 1224, "highest_NQR_line_MHz": 244}, "Hf2": {"Vzz_1e21_V_per_m2": -21.3, "asymmetry": 0.12, "isotope": "177Hf", "quadrupole_coupling_size_MHz": 1738, "highest_NQR_line_MHz": 372}, "C": {"Vzz_1e21_V_per_m2": -0.56, "asymmetry": 0.59}, "O": {"Vzz_1e21_V_per_m2": -0.96, "asymmetry": 0.23, "Vzz_axis": "towards a neighbouring Hf", "isotope": "17O", "quadrupole_coupling_size_MHz": 0.594, "highest_NQR_line_MHz": 0.176}}}, "structure": {"cell": {"a": 5.57, "b": 9.577, "c": 5.566, "beta": 107.81}, "sites": [["Hf", "4i", 0.2482, 0, 0.7516], ["Hf", "8j", 0.2492, 0.1609, 0.2505], ["C", "2a", 0, 0, 0], ["O", "2d", 0, 0.5, 0.5]], "relaxed_in": "r²SCAN", "starting_structure": "a calculated one from the Alexandria database"}, "ground_state": {"method": "r²SCAN", "program": "dft", "energy_above_hull_meV_per_atom": 97, "magnetic_order": "none"}, "notes_on_the_results": {"notes": ["By Löwdin's projections, O's p orbital along the axis of Vzz holds 1.64 electrons, and the two across it 1.63 each on average. These counts move charge from anions to cations, so they compare only between sites with like neighbours, and to about 0.03 electron. In our tests an imbalance of under 0.2 electron followed the gradient poorly.", "At Hf1, Hf2 and C, a coarser mesh of k-points may change the gradient by up to a quarter, or by 0.04 × 10²¹ V/m² where it is small.", "Where the asymmetry is near 1, Vzz's sign and axis say little.", "The remaining notes are on the crystal's structure and ground state.", "Another structure of this formula, one from Alexandria in space group P-31c, lies 54 meV per atom below the crystal."]}, "run_times": {"this_property": ["r²SCAN single point with electric field gradients, 2 runs (8 atoms): 27 s (1,584 k-points) and 52 s (3,000 k-points) on 16 vCPUs (AMD EPYC).", "r²SCAN single point (8 atoms, 648 k-points): 15 s on 16 vCPUs (AMD EPYC).", "Together these used 25 vCPU-minutes."]}}